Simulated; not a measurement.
{"material": "amorphous Zn₅₈Sn₃₁Mg₁₁ oxide", "nominal_atomic_percent": {"Mg": 4.76, "O": 56.71, "Sn": 13.42, "Zn": 25.11}, "how_its_cells_were_made": "The learned potential PET-MAD-S 1.6 cooled 6 melts of about 100 atoms (starting temperature 3100 to 4100 K) at 69 to 90 K/ps, with its pressure corrected to DFT's, to 45% of their starting temperature, and then to 300 K in a few ps. VASP, in r²SCAN+rVV10 without spin, then relaxed each glass's atoms and volume at 0 K. Springs kept the hot anions from pairing. So fast a quench leaves more disorder than a real glass has, and the composition may really crystallise or unmix.", "cell": "Number 6 of 6. One cell's values scatter about the glass's.", "atoms_in_the_cell": {"Mg": 5, "O": 56, "Sn": 13, "Zn": 25}, "structure": {"method": "A learned potential's quench, last relaxed in r²SCAN+rVV10 by our DFT code.", "cubic_cell_side_angstrom": 10.649, "positions_angstrom": {"Mg": [[9.01, 9.81, 3.07], [8.61, 9.74, 8.09], [3.15, 2.55, 8.19], [5.75, 0.68, 7.66], [3.18, 1.01, 1.2]], "O": [[0.08, 6.13, 2.47], [0.91, 3.37, 4.37], [0.18, 4.3, 10.31], [4.01, 4.1, 4.16], [8.27, 7.97, 7.1], [1.21, 1.33, 1.29], [9.05, 5.41, 4.95], [3.63, 9.68, 0.65], [4.21, 8.63, 8.88], [9.36, 9.46, 1.16], [7.63, 8.76, 9.72], [3.44, 2.3, 10.26], [10.62, 5.36, 7.61], [5.16, 9.8, 6.47], [5.91, 6.04, 7.83], [7.55, 2.44, 0.17], [9.88, 3.38, 2.17], [5.45, 1.37, 4.41], [5.1, 1.41, 1.59], [1.18, 2.2, 8.57], [3.47, 1.64, 6.43], [7.78, 6.85, 2.0], [10.17, 0.57, 3.97], [2.82, 5.5, 9.12], [6.37, 9.22, 1.7], [2.67, 7.13, 3.53], [6.3, 4.24, 5.84], [2.28, 4.0, 6.79], [2.39, 9.62, 5.65], [7.92, 0.74, 2.13], [1.26, 9.29, 2.69], [1.75, 7.93, 8.03], [7.6, 0.56, 7.06], [4.52, 9.6, 3.53], [2.35, 7.32, 0.65], [7.96, 5.96, 10.19], [8.12, 3.92, 8.11], [2.64, 1.23, 3.87], [10.17, 10.26, 6.84], [9.55, 8.2, 4.03], [4.98, 6.31, 2.33], [1.17, 10.09, 9.84], [7.55, 10.13, 4.42], [6.0, 0.28, 9.69], [2.34, 4.57, 1.48], [6.42, 7.3, 4.78], [9.22, 0.62, 9.29], [5.31, 2.5, 8.37], [9.56, 2.44, 6.49], [5.55, 7.13, 10.51], [3.63, 6.62, 6.44], [0.76, 7.09, 5.75], [6.72, 4.16, 2.48], [7.97, 2.49, 4.28], [5.36, 4.31, 10.56], [10.47, 7.13, 10.31]], "Sn": [[6.1, 0.2, 2.91], [8.76, 7.68, 0.46], [0.75, 7.55, 3.73], [8.77, 0.93, 5.41], [8.06, 2.75, 2.18], [5.57, 2.24, 10.42], [2.41, 8.6, 9.82], [0.98, 5.82, 0.68], [2.7, 2.98, 5.06], [1.92, 5.98, 7.29], [5.53, 9.13, 10.49], [3.97, 0.16, 5.11], [6.36, 5.64, 1.06]], "Zn": [[8.52, 2.08, 8.31], [6.91, 8.87, 5.82], [0.36, 0.5, 8.4], [4.49, 6.44, 9.02], [0.37, 3.42, 7.24], [8.23, 3.9, 5.88], [3.38, 5.43, 2.92], [9.55, 6.63, 6.42], [3.75, 8.47, 6.87], [7.31, 7.04, 8.58], [1.25, 10.49, 4.27], [0.51, 2.09, 2.93], [0.5, 10.17, 1.01], [5.84, 3.34, 4.2], [0.95, 2.57, 10.49], [3.11, 8.52, 2.22], [3.41, 4.28, 10.6], [10.25, 4.62, 3.66], [0.78, 8.89, 6.62], [9.36, 4.9, 9.25], [8.17, 0.34, 0.19], [5.57, 7.89, 3.14], [8.14, 6.79, 3.93], [6.2, 4.12, 7.84], [5.39, 5.96, 5.84]]}}, "density": {"method": "The volume that VASP's r²SCAN+rVV10 gave after the learned potential's quench.", "known_error": "It was 4% from the measured density (root mean square) in 45 oxide glasses and dense films.", "g_per_cm3": 5.77}, "thermal_conductivity": {"method": "Calculated by the harmonic theory of Allen and Feldman, in r²SCAN+rVV10 without spin, by our plane-wave PAW DFT code. That relaxed the cell's atoms again at its volume, to 0.003 eV/Å, and found its force constants by perturbation theory, at 500 eV and Γ. They were interpolated to 4×4×4 wavevectors, with the long-ranged forces of the Born charges. A mode's diffusivity sums its couplings to the others by the heat flux, and we gave that sum's delta function a Gaussian's standard deviation of 1 meV, which is four spacings of the lower half of the modes. The modes have Bose–Einstein statistics, and the structure is frozen at every temperature. Anharmonicity, the long free paths of sound waves, any electrons' heat and a film's interfaces are left out.", "known_error": "It usually reads low, and it failed its check on films. For about 55 bulk oxide glasses at room temperature, it gave a median 0.8 of the measured value, and 0.65 to 1.1 for eight in ten. About a quarter of those were measured as diffusivities, which we multiplied by our own heat capacities. For 19 oxide and nitride films the median was 0.8 too, but that range was 0.5 to 1.6, and it predicted the changes between one laboratory's films no better than assuming none. In–Zn and In–Ga–Zn oxides read 0.45 to 0.75, and no oxide of Hf or Zr could be checked. Other temperatures are nearly unchecked, and the cold values can be much lower still, as Si₃N₄'s was at 100 K.", "at_300_k_w_per_m_k": 0.79, "along_x_y_and_z_at_300_k_w_per_m_k": [0.787, 0.808, 0.774], "by_temperature_w_per_m_k": {"100 K": 0.452, "150 K": 0.588, "200 K": 0.681, "250 K": 0.745, "300 K": 0.79, "400 K": 0.843, "500 K": 0.872, "600 K": 0.89}}, "dielectric_response": {"method": "Perturbation theory in r²SCAN+rVV10 by our DFT code, on a shifted 2×2×2 mesh, with the ions' part from the harmonic modes at Γ. One soft mode can dominate that part in a cell.", "known_error": "These weren't themselves checked against measurements. In 356 oxide cells both constants were a median 2% above those of a method in VASP, whose static constant erred by about 25% against measured oxides. That one was 1.6 to 1.8 times too high for five of nine films with much La or Zr, and only 0.4 to 0.6 of the four highest measured constants, those of Nb₂O₅, SrTa₂O₆, LaLuO₃ and a bismuth borate.", "electronic_dielectric_constant": 4.11, "static_dielectric_constant": 13.6, "mean_born_charges_e": {"Mg": 2.11, "O": -2.04, "Sn": 3.87, "Zn": 2.13}}, "run_times": ["r²SCAN+rVV10 relaxation, perturbation theory with a field and Allen–Feldman sums in our DFT code (99 atoms): 648 s on 16 vCPUs (AMD EPYC)."]}